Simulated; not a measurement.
{"property": "core-level binding energies and their shifts (XPS)", "surface": "amorphous InGaZnO₄ with 6.9 OH per nm²", "species": "pyridine (pyridine), adsorbed whole. Its N is bonded to 1 Zn of the surface. Within the slab 2 Zn–O bonds opened.", "structure_from": "r²SCAN+rVV10 in our DFT code relaxed it, after a search with a learned potential. It's the lowest structure found in which the adsorbate stays whole, and its reactions, which may lead lower, weren't searched for. In that functional it lies at -1.08 eV from the clean slab and the free adsorbate.", "series": ["Core levels after adsorption of pyridine on hydroxylated amorphous oxides, changing the oxide"], "slab": "The slab was cut from a glass that the learned potential PET-MAD-S 1.6 quenched from the melt, and that r²SCAN+rVV10 relaxed to zero stress. Its lower part is held, and carries three split water molecules. That potential placed the water, and annealed the slab, and r²SCAN+rVV10 then chose among several forms. Here its cell has 55 O, 12 Zn, 12 In, 12 Ga, 19 H, 5 C and N in all, on 1.16 nm², which makes 0.86 of the added species per nm². This is one patch of 1.2 nm² of one glass, whose sites differ from each other and from other patches'. The clean face is metastable, as a rearranged form of a slab of 105 atoms lies about 0.4 eV lower in r²SCAN+rVV10.", "definition": "A binding energy is the energy that takes one electron out of that atom's core shell, with the other electrons relaxed and the nuclei held, as in the main line of an X-ray photoelectron spectrum (XPS). It counts from the clean face's vacuum level, with the substrate's own lines held where they are on the clean face, as spectra are aligned in practice. A measured spectrum counts from the sample's Fermi level, and so lies several eV lower, so it's the distances between the lines here, the substrate's included, that compare with one. A shift is this line less the other, so that a positive one is a higher binding energy. Its initial-state part is the change in the depth of the shell's Kohn–Sham level without a hole, and its final-state part is the rest, which is negative where the hole is better screened. Satellites, multiplets and vibrations are left out.", "method": "Plane-wave PAW DFT in VASP 6.6.1, in r²SCAN, HSE06 and PBEsol, all on that one structure, with a cutoff of 450 eV, real-space projectors, Gaussian smearing of 0.05 eV, the Γ point, and the Coulomb kernel cut off across the vacuum. The PAW files are O, Zn, In_d, Ga_d, H, C and N_GW. Each energy is the difference of two self-consistent total energies, with and without the hole (ΔSCF). The hole is spherical and has no spin, and the rest of the core is frozen. The runs have no spin. The electron leaves the slab. Our own classical correction turns the thin slab, with a hole in every cell, into a thick solid with one hole. It treats the hole as a charge in a layered dielectric (after Komsa and Pasquarello, Phys. Rev. Lett. 110, 095505, 2013), whose permittivity is the slab's own answer to a field in r²SCAN. With a hole the bands' fillings are held, with few or no empty bands, so VASP's warnings of too few bands and of their order are expected. The energy is minimised until a step gains under 3 meV, or for at most 16 steps (twice, if those still gain over 30), in PBEsol from the ground state's orbitals, and then in each other functional from the last one's. That aims at the state which grows out of the ground state, though where the hole pulls an empty level down, electrons can drift into it. Charges are Bader's, from critic2, and count the hole's own. They're only a rough guide to a shift, since a hole makes its atom's basin swell, and the border between two atoms of one element moves easily. So a species' gain of Bader electrons overstates what the hole draws from the slab, most of all where its atom is bonded to the surface. A bond here is a distance within about 0.4 Å of the sum of two covalent radii.", "scale": "The calculation gives only differences, so each functional is made to match one measured line of each element, which no shift depends on: N 1s at 405.52 eV in NH3 gas (as given by Jana and Herbert, 2023); C 1s at 290.84 eV in CH4 gas (as given by Wang and Chong, 2025); Zn 2p3/2 at 1021.8 eV from the Fermi level in zinc (as given by the X-Ray Data Booklet), with HSE06 made to match r²SCAN on ZnMe2 gas instead; O 1s at 539.9 eV in H2O gas (as given by Ozaki et al., 2016); Ga 2p3/2 at 1116.4 eV from the Fermi level in gallium (as given by the X-Ray Data Booklet), with HSE06 made to match r²SCAN on GaMe3 gas instead; In 3d5/2 at 443.9 eV from the Fermi level in indium (as given by the X-Ray Data Booklet), with HSE06 made to match r²SCAN on InMe3 gas instead. ", "known_errors": "Our lab check was on OH, water and small molecules on oxides, half of them on TiO₂. r²SCAN missed 14 measured shifts between two lines of one element in one sample by 0.30 eV on average, or 11% of their mean size (HSE06 by 0.31 eV and PBEsol by 0.29 eV), and by 1.1 at most, and had the right sign in 14 of the 14 of 0.2 eV or more. It missed 4 distances between lines of unlike elements by 0.34 eV on average, or 0.16% (HSE06 by 0.26 eV and PBEsol by 0.53 eV), and by 0.5 at most. That met our own marks. It had no case like this one, with such a species on this sort of substrate, so these values' errors may be larger. The scale of Zn, Ga and In is set in a metallic crystal, and carries over to other materials less well. On such scales r²SCAN's binding energies of gases were off from measurements by -0.1 to +0.1 eV for Sn, -1.2 to -0.3 eV for Ti, -1.1 to -0.3 eV for Cr, +0.3 to +0.4 eV for Fe and +0.2 to +0.9 eV for Co (at most 0.3%), and no other element was tested. A distance between such a line and another element's has that error too, and shifts between like compounds should be surer. On the molecules by which we chose the PAW files, r²SCAN's shifts differed on average from those of all-electron PySCF, whose whole core relaxes, by 0.04 eV for N (1%; 8 molecules; 0.02 eV in the final-state part alone), 0.05 eV for C (1%; 10 molecules; 0.03 eV in the final-state part alone), 0.14 eV for Zn (6%; 3 molecules; 0.29 eV in the final-state part alone), 0.03 eV for O (2%; 8 molecules; 0.05 eV in the final-state part alone), 0.04 eV for Ga (2%; 4 molecules; 0.29 eV in the final-state part alone) and 0.04 eV for In (2%; 3 molecules; 0.08 eV in the final-state part alone). In tests on a few insulators and semiconductors, a line moved by 0.03 eV on average and 0.16 at most with the holes twice as far apart, at the same coverage (21 holes, in PBEsol); by 0.03 eV on average and 0.10 at most with a thicker slab (9 holes, in PBEsol); by 0.01 eV on average and 0.08 at most with a finer k-mesh (15 holes, in PBEsol); by 0.03 eV on average and 0.13 at most with a cutoff of 600 eV and exact projectors (9 holes, in r²SCAN). Between our thin slabs of one compound, the distance of the substrate's own lines from each other varies by up to about 0.4 eV (0.7 in SrTiO₃). No shift of a surface species from a free molecule was checked against measurements, and such a one also has the error of the face's vacuum level. The lines are for this coverage, and include the field of the species in the other cells. In three PBEsol tests outside metals, a quarter of the coverage moved a line by 0.14 to 0.37 eV, or 14 to 27% of the species' change to the vacuum level. A line also depends on its structure: bonds 0.02 Å shorter moved one molecule's Hf 4f by 0.22 eV.", "substrate": {"about": "Its own lines are of a hole on one atom near the clean slab's middle, which is only 5 Å under its outermost atoms, moved by their initial-state shifts to the mean of that element's atoms there.", "binding_energy_eV": {"In 3d5/2": {"r²SCAN": 448.97, "HSE06": 449.05, "PBEsol": 448.82}, "Ga 2p3/2": {"r²SCAN": 1121.72, "HSE06": 1121.84, "PBEsol": 1121.49}, "Zn 2p3/2": {"r²SCAN": 1025.85, "HSE06": 1025.97, "PBEsol": 1025.75}, "O 1s": {"r²SCAN": 534.55, "HSE06": 534.54, "PBEsol": 534.64}}, "standard_deviation_of_those_atoms'_levels_in_r²SCAN_eV": {"In": 0.35, "Ga": 0.36, "Zn": 0.21, "O": 0.43}, "electronic_permittivity_in_the_slab's_middle_in_r²SCAN": 4.0, "change_of_the_vacuum_level_from_the_clean_face's_in_r²SCAN_eV": -0.45}, "lines": [{"line": "N 1s", "atom": "N1", "which_is": "N in pyridine, bonded to 2 C, and to Zn of the surface", "atoms_like_it_with_itself": 1, "bond_lengths_ang": {"C": [1.34, 1.34], "surface Zn": [2.08]}, "height_over_the_clean_face's_outermost_heavy_atom_ang": 0.3, "binding_energy_eV": {"r²SCAN": 404.66, "HSE06": 404.77, "PBEsol": 404.67}, "shifts": [{"from": "free pyridine's N bonded to 2 C", "eV": {"r²SCAN": 0.08, "HSE06": 0.15, "PBEsol": -0.01}, "initial-state_part_in_r²SCAN_eV": 1.47, "final-state_part_in_r²SCAN_eV": -1.39}], "in_r²SCAN": {"bader_charge_without_and_with_the_hole_e": [-1.33, -1.21], "species'_gain_of_bader_electrons_with_the_hole": 0.19, "correction_for_the_hole's_images_already_included_eV": 3.0}}, {"line": "C 1s", "atom": "C2", "which_is": "C in pyridine, bonded to H, N and C", "atoms_like_it_with_itself": 2, "bond_lengths_ang": {"H": [1.09], "N": [1.34], "C": [1.38]}, "height_over_the_clean_face's_outermost_heavy_atom_ang": 1.1, "binding_energy_eV": {"r²SCAN": 290.97, "HSE06": 291.11, "PBEsol": 290.91}, "shifts": [{"from": "free pyridine's C bonded to H, N and C", "eV": {"r²SCAN": -0.36, "HSE06": -0.29, "PBEsol": -0.49}, "initial-state_part_in_r²SCAN_eV": 0.83, "final-state_part_in_r²SCAN_eV": -1.19}], "in_r²SCAN": {"bader_charge_without_and_with_the_hole_e": [0.53, -0.74], "species'_gain_of_bader_electrons_with_the_hole": 0.15, "correction_for_the_hole's_images_already_included_eV": 3.04}}, {"line": "C 1s", "atom": "C3", "which_is": "C in pyridine, bonded to H and 2 C", "atoms_like_it_with_itself": 3, "bond_lengths_ang": {"H": [1.08], "C": [1.38, 1.39]}, "height_over_the_clean_face's_outermost_heavy_atom_ang": 1.9, "binding_energy_eV": {"r²SCAN": 290.24, "HSE06": 290.35, "PBEsol": 290.22}, "shifts": [{"from": "free pyridine's C bonded to H and 2 C (the one at 290.70 eV in r²SCAN, 1.39 and 1.39 Å from its heavy neighbours)", "eV": {"r²SCAN": -0.47, "HSE06": -0.4, "PBEsol": -0.59}, "initial-state_part_in_r²SCAN_eV": 0.62, "final-state_part_in_r²SCAN_eV": -1.09}], "in_r²SCAN": {"bader_charge_without_and_with_the_hole_e": [0.01, -1.2], "species'_gain_of_bader_electrons_with_the_hole": 0.15, "range_of_the_like_atoms'_initial-state_shifts_from_this_one_eV": [-0.03, 0.28], "correction_for_the_hole's_images_already_included_eV": 3.09}}, {"line": "Zn 2p3/2", "atom": "Zn4", "which_is": "surface Zn bonded to 3 O, and to N of the species", "atoms_like_it_with_itself": 1, "bond_lengths_ang": {"O": [1.92, 1.93, 1.95], "species N": [2.08]}, "height_over_the_clean_face's_outermost_heavy_atom_ang": -1.2, "binding_energy_eV": {"r²SCAN": 1025.86, "HSE06": 1025.99, "PBEsol": 1025.78}, "shifts": [{"from": "the substrate's own line", "eV": {"r²SCAN": 0.01, "HSE06": 0.01, "PBEsol": 0.03}, "initial-state_part_in_r²SCAN_eV": -0.14, "final-state_part_in_r²SCAN_eV": 0.15}], "in_r²SCAN": {"bader_charge_without_and_with_the_hole_e": [1.29, 1.89], "correction_for_the_hole's_images_already_included_eV": 2.74}}, {"line": "O 1s", "atom": "O5", "which_is": "surface O bonded to Ga and 2 Zn", "atoms_like_it_with_itself": 1, "bond_lengths_ang": {"Ga": [1.79], "Zn": [1.9, 1.92]}, "height_over_the_clean_face's_outermost_heavy_atom_ang": -2.8, "binding_energy_eV": {"r²SCAN": 534.72, "HSE06": 534.69, "PBEsol": 534.84}, "shifts": [{"from": "the substrate's own line", "eV": {"r²SCAN": 0.17, "HSE06": 0.15, "PBEsol": 0.19}, "initial-state_part_in_r²SCAN_eV": -0.23, "final-state_part_in_r²SCAN_eV": 0.4}], "in_r²SCAN": {"bader_charge_without_and_with_the_hole_e": [-1.27, -0.78], "correction_for_the_hole's_images_already_included_eV": 2.57}}, {"line": "Zn 2p3/2", "atom": "Zn6", "which_is": "surface Zn bonded to 4 O", "atoms_like_it_with_itself": 1, "bond_lengths_ang": {"O": [1.9, 1.92, 1.97, 2.05]}, "height_over_the_clean_face's_outermost_heavy_atom_ang": -2.6, "binding_energy_eV": {"r²SCAN": 1025.74, "HSE06": 1025.87, "PBEsol": 1025.67}, "shifts": [{"from": "the substrate's own line", "eV": {"r²SCAN": -0.1, "HSE06": -0.1, "PBEsol": -0.07}, "initial-state_part_in_r²SCAN_eV": -0.31, "final-state_part_in_r²SCAN_eV": 0.21}], "in_r²SCAN": {"bader_charge_without_and_with_the_hole_e": [1.31, 1.91], "correction_for_the_hole's_images_already_included_eV": 2.59}}, {"line": "O 1s", "atom": "O7", "which_is": "surface O bonded to H and In", "atoms_like_it_with_itself": 1, "bond_lengths_ang": {"H": [0.96], "In": [2.07]}, "hydrogen_bonds": ["accepted from O, 1.91 Å from the H"], "height_over_the_clean_face's_outermost_heavy_atom_ang": 0.1, "binding_energy_eV": {"r²SCAN": 535.9, "HSE06": 535.91, "PBEsol": 535.91}, "shifts": [{"from": "the substrate's own line", "eV": {"r²SCAN": 1.36, "HSE06": 1.38, "PBEsol": 1.27}, "initial-state_part_in_r²SCAN_eV": 0.04, "final-state_part_in_r²SCAN_eV": 1.32}], "in_r²SCAN": {"bader_charge_without_and_with_the_hole_e": [-1.25, -0.75], "correction_for_the_hole's_images_already_included_eV": 2.86}}], "agreement_of_the_functionals": {"shifts_whose_sign_they_agree_on": 4, "shifts_whose_sign_they_disagree_on": 0, "other_shifts_within_0.1_eV_of_zero_in_one_or_more": 3, "their_mean_span": "0.11 eV, or 30% of the shifts' mean size"}, "clean_face's_top_atoms'_binding_energies_in_r²SCAN_eV": ["O bonded to H, Ga and In, 2.7 Å deep: 535.99", "O bonded to H, Ga and In, 0.3 Å deep: 537.20", "Zn bonded to 4 O, 1.8 Å deep: 1026.25", "O bonded to H and Ga, 0.0 Å deep: 536.09", "O bonded to H and Ga, 0.4 Å deep: 536.46", "O bonded to H and 2 Zn, 1.8 Å deep: 536.45", "O bonded to H, In and Zn, 0.5 Å deep: 535.83"], "structure": {"about": "In Å, with z along the outward normal. The atoms with lines are numbered, and the rest of the species and the slab's nearest atoms follow.", "cell_ang": [[10.829, 0.0, 0.0], [0.318, 10.751, 0.0], [0.0, 0.0, 25.0]], "atoms": ["N1 0.00 0.00 0.00", "C2 0.80 0.75 0.77", "C3 0.31 1.73 1.62", "Zn4 0.93 -1.17 -1.45", "O5 2.93 -3.35 -3.11", "Zn6 4.63 -2.49 -2.86", "O7 4.07 -0.61 -0.18", "C -1.07 1.92 1.69", "C -1.90 1.11 0.92", "C -1.32 0.17 0.08", "H -1.48 2.69 2.32", "H -2.97 1.23 0.94", "H -1.92 -0.44 -0.58", "H 1.87 0.56 0.66", "H 0.99 2.34 2.20", "H 4.72 -0.66 0.53", "Ga 2.21 -3.35 -4.75", "O 4.63 -0.62 -3.17", "Zn 2.13 -4.05 -1.54", "H 2.76 -2.00 -0.24", "O 1.92 -2.47 -0.44", "O 1.87 0.26 -2.35", "O -0.52 -1.77 -2.60", "O 5.77 -3.87 -2.05", "O 5.80 -2.51 -4.53", "In 4.50 0.76 -1.66", "H 6.62 2.27 -1.13", "H 6.37 -3.70 -1.31", "H -2.02 -3.07 -0.04", "H 4.62 -5.33 -2.52", "O 6.66 1.39 -1.54", "H 3.62 2.65 0.24", "O -1.20 1.11 -2.83", "Zn 6.85 -4.07 -3.68", "O 2.19 -1.58 -5.28", "O 3.31 -4.12 -6.02", "Ga 5.96 -0.68 -4.95", "O -0.70 4.30 -0.21", "O 0.26 -4.61 -2.29"]}, "run_times": ["the ground state of a slab in VASP, in PBEsol and then r²SCAN and then HSE06, with its answer to a field (116 atoms): 1,784 s on 16 vCPUs (Intel Xeon).", "a core hole of a slab in VASP, in PBEsol and then r²SCAN and then HSE06, 7 runs (116 atoms): 769 to 1,347 s each on 16 vCPUs (AMD EPYC, Intel Xeon)."]}